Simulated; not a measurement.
{"formula": "SrLaPd4In2", "space_group": "P-6m2", "property": "plasma frequency and Fermi velocity", "method": {"name": "r²SCAN", "program": "The DFT code and BoltzTraP2 26.3.1", "known_error": "In our tests on 28 metals, its plasma frequencies missed the measured ones by 13% in the median and were mostly too high, most of all in the magnets Fe and FeSn, at 1.7 and 2.6 times the measured."}, "notes": ["BoltzTraP2 interpolated the bands from 96 irreducible k-points. The sums over the Fermi surface are at 300 K, without spin–orbit coupling. The plasma frequency is Drude's, unscreened. All electrons are taken to have one mean free path λ, which isn't calculated. Correlations that make electrons heavier are left out."], "structure": {"cell": {"a": 4.639, "c": 9.778}, "sites": [["Sr", "1a", 0, 0, 0], ["La", "1d", "1/3", "2/3", 0.5], ["Pd", "2g", 0, 0, 0.3288], ["Pd", "2h", "1/3", "2/3", 0.1974], ["In", "2i", "2/3", "1/3", 0.2536]], "relaxed_in": "r²SCAN", "starting_structure": "a calculated one from the Open Quantum Materials Database"}, "values": {"plasma_frequency_eV": 4.86, "rms_fermi_velocity_1e5_m_per_s": 6.68, "resistivity_times_mean_free_path_1e-16_ohm_m2": 14.6, "lowest_plasma_frequency_eV": 3.33, "highest_plasma_frequency_eV": 5.46, "resistivity_times_mean_free_path_along_best_axis_1e-16_ohm_m2": 11.6, "resistivity_times_mean_free_path_along_worst_axis_1e-16_ohm_m2": 29.4}, "ground_state": {"method": "r²SCAN", "program": "dft", "energy_above_hull_meV_per_atom": 14, "magnetic_order": "none"}, "notes_on_the_results": {"notes": ["The plasma frequency is 5.46 eV in the ab plane and 3.33 along c, with a root mean square of 4.86. On their own k-mesh, these sums have 0.46 states per eV and atom at the Fermi level.", "The resistivity times λ is 11.6 × 10⁻¹⁶ Ω m² in the ab plane and 29.4 along c, with a harmonic mean of 14.6."]}, "run_times": {"this_property": ["r²SCAN single point with band energies, 2 runs (8 atoms, 324 k-points): 26 s (bands at 42 k-points) and 38 s (bands at 96 k-points) on 4 vCPUs (AMD EPYC).", "r²SCAN single point with band energies (8 atoms, 324 k-points, bands at 320 k-points): 23 s on 16 vCPUs (AMD EPYC).", "BoltzTraP2, band interpolation and Boltzmann transport, 2 runs (8 atoms, 5 bands): 7 s (42 irreducible k-points) and 7 s (96 irreducible k-points) on 4 vCPUs (AMD EPYC).", "Together these used 11 vCPU-minutes."]}}